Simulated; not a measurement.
{"series": "Rh(cyclo[CH2CH2CHCHCH2CHCHCH])(EtCp)* (EtCp is ethylcyclopentadienyl, C7H9), on the clean faces of conductors", "what_changes": "the face", "about": "These values are gathered from the members' own records, and the series may have further members that aren't given here. A pair of members is compared in the methods that have both. The methods disagree on it if two put it in opposite orders, each by more than any stated margin, and it's otherwise too close to tell if one is within that margin. Signs are counted likewise. A percentage is null where the mean size is within the margin. Agreement between methods doesn't show that they're right.", "quantities": [{"quantity": "the energy of Rh(solid) + 15 CH4(g) → Rh(cyclo[CH2CH2CHCHCH2CHCHCH])(EtCp)* + 20 H2(g), in eV", "methods_and_checks": ["Plane-wave PAW DFT. rev-vdW-DF2 made the structures and vibrations, from starts that learned potentials proposed, and r²SCAN+rVV10, optB88-vdW and RPBE are single points on those structures. optB88-vdW is close kin to rev-vdW-DF2, so their agreement shows little, and RPBE has no dispersion, so it binds large fragments too weakly. A star marks what is adsorbed. Each fragment is alone in its cell on a clean face, where a film that grows is crowded and rough. Energies are electronic, with no zero-point energy unless they say so. Against 9 binding energies of H, O and small molecules on Ru, Rh and Ir, derived from measurements, the mean absolute error was 0.33 eV (29% of the mean size) in rev-vdW-DF2, 0.49 (43%) in r²SCAN+rVV10, 0.33 (29%) in optB88-vdW and 0.29 (25%) in RPBE. In rev-vdW-DF2, all of them were too strong. RPBE's error is mostly that of NH₃ and two alkanes, which it binds too weakly or not at all. In rev-vdW-DF2, 7 differences between them of over 0.2 eV (0.61 on average) were 25% off, and 100% had the right sign. So rev-vdW-DF2 missed our pass mark (0.2 eV and 25%, with differences under 50% off and 85% right in sign). Trends between faces are barely tested. No measured case had a halogen, a precursor or a large ligand, or was on Mo or a compound. In all 26 whole reactions that were checked against tabulated enthalpies (of metal halides, carbonyls and RuO₄), all four methods put the way from the gaseous precursor to the film too far uphill, by a mean 1.6 to 1.9 eV a molecule (47% to 57% of the mean size). Their spread doesn't show this error, and how it's shared among the steps is unknown."], "members": [{"member": "Rh(100)", "note": "It is 0.14 eV higher in rev-vdW-DF2 in the lowest pose found with no bond past the usual limit.", "rev-vdW-DF2": 11.57, "r²SCAN+rVV10": 12.73, "optB88-vdW": 11.72, "RPBE": 17.11}, {"member": "Rh(111)", "note": "It has a ring that lies on the slab, and holds its Rh by only one carbon, so it's well on the way to splitting.", "rev-vdW-DF2": 12.19, "r²SCAN+rVV10": 13.41, "optB88-vdW": 12.23, "RPBE": 17.85}, {"member": "Rh(211)", "note": "It has a ring that lies on the slab, and holds its Rh by only one carbon, so it's well on the way to splitting. In DFT 1 of its 4 starts didn't stay whole, and the lowest of those became Rh(cyclo[CH2CH2CHCHCH2CHCHCH])* + (EtCp)*, so this minimum may be a high and short-lived one, whose energy is no guide to how strongly the face binds it.", "rev-vdW-DF2": 11.29, "r²SCAN+rVV10": 12.5, "optB88-vdW": 11.32, "RPBE": 17.23}], "agreement": {"margin": 0.05, "all methods but RPBE": {"on_each_member's_sign": {"agree": 3, "disagree": 0}, "on_each_pair's_order": {"agree": 3, "disagree": 0}}, "all methods": {"on_each_member's_sign": {"agree": 3, "disagree": 0}, "on_each_pair's_order": {"agree": 2, "disagree": 1}}, "r²SCAN+rVV10 against rev-vdW-DF2": {"on_each_member's_sign": {"agree": 3, "disagree": 0}, "on_each_pair's_order": {"agree": 3, "disagree": 0}, "mean_difference": 1.2, "mean_absolute_difference_as_percent_of_the_mean_size": 10.2, "mean_absolute_difference_in_changes_between_members_as_percent_of_their_mean_size": 6.7}, "optB88-vdW against rev-vdW-DF2": {"on_each_member's_sign": {"agree": 3, "disagree": 0}, "on_each_pair's_order": {"agree": 3, "disagree": 0}, "mean_difference": 0.0733, "mean_absolute_difference_as_percent_of_the_mean_size": 0.6, "mean_absolute_difference_in_changes_between_members_as_percent_of_their_mean_size": 13.3}, "RPBE against rev-vdW-DF2": {"on_each_member's_sign": {"agree": 3, "disagree": 0}, "on_each_pair's_order": {"agree": 2, "disagree": 1}, "mean_difference": 5.71, "mean_absolute_difference_as_percent_of_the_mean_size": 48.9, "mean_absolute_difference_in_changes_between_members_as_percent_of_their_mean_size": 44.4}}}]}